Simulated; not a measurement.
{"formula": "HTeO3", "space_group": "Pna2_1", "property": "effective masses", "method": {"name": "r²SCAN+rVV10 without spin–orbit coupling or phonons, as the bare bands' conductivity masses, averaged over each edge's carriers at 300 K", "program": "The DFT code and BoltzTraP2 26.3.1"}, "notes": ["The layers lie in the bc plane.", "A carrier's mass is the harmonic mean over directions.", "The distance to the next band is the least at one k-point, among the states within 0.1 eV of the edge.", "A density-of-states mass gives the effective density of states at 300 K, and can lie under the conductivity mass where a band isn't parabolic.", "Coordinates of k are in the reciprocal axes of the conventional cell.", "The remaining notes are on the crystal's structure and ground state.", "The gap in r²SCAN+rVV10 is typically 20 to 30% too narrow, by our tests."], "caution": "Some of these results are doubtful; see the notes after them.", "values": {"electron_mass_mₑ": 5.3, "electron_masses_by_direction_mₑ": {"along c": 2.2, "along a": 16, "along b": 23}, "electron_mass_within_layers_mₑ": 4.0, "electron_density_of_states_mass_mₑ": 8.6, "effective_density_of_conduction_states_at_300_K_per_cm3": 6.3e+20, "conduction_bottom_at": "near k = (0, 0.25, 0)", "distance_to_the_next_conduction_band_eV": 0.0, "hole_mass_mₑ": 2.3, "hole_masses_by_direction_mₑ": {"along c": 1.5, "along b": 3.0, "along a": 3.0}, "hole_mass_within_layers_mₑ": 2.0, "hole_density_of_states_mass_mₑ": 2.0, "effective_density_of_valence_states_at_300_K_per_cm3": 7.1e+19, "valence_top_at": "Γ", "distance_to_the_next_valence_band_eV": 0.0}, "structure": {"cell": {"a": 12.017, "b": 8.018, "c": 4.726}, "sites": [["H", "4a", 0.2224, 0.1145, 0], ["H", "4a", 0.2495, 0.385, 0.1966], ["Te", "4a", 0.0603, 0.6404, 0.0437], ["Te", "4a", 0.1104, 0.0343, 0.4099], ["O", "4a", 0.0152, 0.9073, 0.6687], ["O", "4a", 0.0492, 0.546, 0.4057], ["O", "4a", 0.0762, 0.2349, 0.6123], ["O", "4a", 0.1484, 0.838, 0.2204], ["O", "4a", 0.209, 0.1693, 0.1837], ["O", "4a", 0.2323, 0.0048, 0.6764]], "relaxed_in": "r²SCAN+rVV10", "starting_structure": "a calculated one from the Materials Project"}, "ground_state": {"method": "r²SCAN+rVV10", "program": "dft", "energy_above_hull_meV_per_atom": 0, "magnetic_order": "none"}, "notes_on_the_results": {"notes": ["The remaining notes are on the crystal's structure and ground state.", "Only estimates put some other structures of this formula higher, so one may still be lower. They rest partly on a stored DFT result in the DFT code's r²SCAN+D4, shifted by a fit to the scale of the DFT code's r²SCAN+rVV10, and partly on a structure that a learned potential relaxed, and DFT didn't."], "on_the_method": {"known_error": "We have no test on bands as narrow as its electrons', whose masses depend strongly on the functional, and whose real carriers often hop as small polarons, while in our tests the holes' masses of nine semiconductors were 13% off HSE06's."}}, "run_times": {"this_property": ["r²SCAN+rVV10 single point with band energies, 5 runs (40 atoms, 24 k-points): from 20 s (bands at 32 k-points) to 2.6 min (bands at 320 k-points) on 16 vCPUs (AMD EPYC), summing to 7.7 min.", "r²SCAN+rVV10 single point with band energies (40 atoms, 24 k-points, bands at 1 k-point): 22 s on 4 vCPUs (AMD EPYC).", "BoltzTraP2, band interpolation and Boltzmann transport (40 atoms, 6 bands, 326 irreducible k-points): 4 s on 4 vCPUs (AMD EPYC).", "Together these used 2.1 vCPU-hours."]}}